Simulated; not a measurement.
{"title": "First ligand exchange, on β-Si₃N₄(0001) with 6.0 NH₂ and 6.0 NH per nm²: SiH₃(NiPr₂) binds at N–H and loses H as H₂", "sort": "first ligand exchange", "process": "Steps of this sort occur in a precursor's half-cycle of atomic layer deposition. These molecules and this surface are one of many combinations that were calculated for comparison, and need not be a working process.", "equation": "N–H* + SiH₃(NiPr₂) → N–SiH₂(NiPr₂)* + H₂", "notation": "A star marks what is bound to the surface. NiPr₂ is diisopropylamido.", "surface": "β-Si₃N₄(0001) with 6.0 NH₂ and 6.0 NH per nm²", "molecules": ["SiH₃(NiPr₂), (diisopropylamino)silane (DIPAS)", "H₂, hydrogen"], "series": [{"series": "on several surfaces: SiH₃(NiPr₂) binds at X–H and loses H as H₂", "what_changes": "the surface", "here": "β-Si₃N₄(0001) with 6.0 NH₂ and 6.0 NH per nm²"}, {"series": "on β-Si₃N₄(0001) with 6.0 NH₂ and 6.0 NH per nm²: a precursor of Si binds at N–H and loses H as H₂", "what_changes": "the rest of the precursor", "here": "SiH₃(NiPr₂)"}, {"series": "on β-Si₃N₄(0001) with 6.0 NH₂ and 6.0 NH per nm²: SiH₃(NiPr₂) binds at N–H and loses L as HL", "what_changes": "which ligand L reacts", "here": "H"}], "method": {"slab": "The slab was cut from the bulk crystal, with five atomic planes. Its lowest layers are held at the bulk's places, and their cut bonds are capped with H. Its top was annealed with the learned potential PET-MAD-S 1.6, and r²SCAN+rVV10 then chose among several forms. The cell has r²SCAN+rVV10's own lattice constants. The crystal's own narrow channels run straight through the slab, to its held back. For this record DFT relaxed all but the 60 held atoms of the slab's 159 (Si₄₅N₆₉H₄₅), in a periodic cell of 13.16 by 13.16 Å at 120° (1.50 nm²) that is 27.5 Å high. Any DFT that went into making the slab beforehand, as for its lattice constants, was done in our DFT code, another plane-wave PAW code.", "dft": "Plane-wave PAW DFT in VASP 6.6.1, with a cutoff of 500 eV, the Γ point alone, Gaussian smearing of 0.01 eV and a dipole correction. Each gas is one molecule in a box, at the same cutoff. The PAW datasets are VASP's C_GW_new, H_GW, N_GW_new and Si, whose projectors are applied in real space on slabs. Structures were converged on r²SCAN+rVV10's own forces, to 0.03 eV/Å unless a doubt says otherwise, by our optimiser, in which a learned potential only chooses the next point. Each energy is then a single point from a fresh start, with its total moment held at a whole number. Where a closed shell on a slab had orbitals that polarise easily, or a narrow gap, a start with opposed moments was tried too, and a triplet if that won, if the gap was narrow or, in r²SCAN+rVV10, if one atom had filled and empty levels close together. A molecule with a small gap was tried at other total moments. Other methods began from r²SCAN+rVV10's moments, and on a slab kept an open shell's total. The lowest state is given, and that search can miss a lower one. The values in HSE06-D3(BJ), rev-vdW-DF2 and RPBE are such single points on r²SCAN+rVV10's structures, and not those methods' own minima or saddles. RPBE has no dispersion term, so can put a state that dispersion binds, as it does a large adsorbed molecule, far too high. Short launches in RPBE start each run, seed its spins, and print the charges of r²SCAN+rVV10's orbitals, which they then hold still. Their energies and forces, of which VASP can warn, aren't used.", "search": "Paths were searched with the potential PET-MAD (PET-MAD-S 1.6, learned from r²SCAN without spin), with D3(BJ) added. From 8 choices of reacting atoms it relaxed 224 poses with the bonds half made, tried to climb from 32 of them to saddles, and drove the bonds from 20 other starts, and found 48 paths, repeats included. The choices were of these sorts: at an NH₂ bonded to one Si, with that group's own hydrogen; at an NH bonded to two Si, with that group's own hydrogen; at an NH₂ bonded to one Si, whose proton is passed on by an NH bonded to two Si; at an NH bonded to two Si, whose proton is passed on by an NH₂ bonded to one Si. A second learned potential made 185 further searches for saddles and relaxed 200 poses of the adsorbed gas. The path that is given began as the second potential's proposal. 10 of the lowest paths were then tried in DFT. The record gives one that runs downhill from the gas if there is one, and otherwise the lowest, preferring those without side reactions. Each saddle has a negative curvature in DFT, and was followed down on both sides. A lower path, or another reaction altogether, may exist. Any barrier between the gas and the path's start wasn't searched for in DFT.", "clusters": "A value “on a cluster” is the slab's in HSE06-D3(BJ), plus the named method's less HSE06-D3(BJ)'s on C6H22N2Si2, which is cut from each structure around the reacting atoms, with H on its 3 cut bonds. A gas is its own cluster. Those runs are PySCF's, all-electron and scalar-relativistic (X2C), with density fitting and no counterpoise correction. The functionals are in x2c-TZVPPall with added diffuse functions, and the VV10 and rVV10 terms are evaluated on densities that were converged without them. CCSD(T) is on restricted Hartree–Fock orbitals in x2c-TZVPPall, with a frozen core, and without the empty natural orbitals that MP2 and HSE06 hardly fill. MP2 adds those orbitals and the step to x2c-QZVPPall with diffuse functions, without extrapolating. Whatever the cluster leaves out, such as most of a molecule's binding by dispersion, stays the hybrid's. As a test of the cut, the change from r²SCAN+rVV10 to HSE06-D3(BJ) in the barrier differs by 0.06 eV between cluster and slab, or 4% of that value. In six other cases, ωB97M-V's values on a cluster lay a mean 0.07 eV (6%) from its values on the whole slab in our DFT code, mostly binding more, and 0.19 eV (25%) for one adsorption.", "zero_point_terms": "They are harmonic, from the vibrations of 9 atoms at and around the reacting bonds, with all the others held. Each is for r²SCAN+rVV10's own states, and needn't suit a method whose value is between others. None is given for a value whose free molecule isn't wholly among those atoms. DFT's are from central differences of 0.03 Å, which soften the turning of an X–H, so that a free H₂'s or HF's reads up to about 200i cm⁻¹. "}, "known_errors": ["This sort of step missed our check against measurements. Against 4 measured apparent activation energies, of silanes with silica's OH and of water with Al–CH₃, with zero-point terms added, r²SCAN+rVV10 was off by 0.27 eV on average (31% of their mean size), and too low in 2. On the same structures the error was 0.26 eV (30%) in HSE06-D3(BJ), 0.28 eV (33%) in rev-vdW-DF2, 0.48 eV (56%) in RPBE. Of 5 differences over 0.3 eV between those cases, r²SCAN+rVV10 had the right sign in 3, and was off by 0.45 eV (55%) on average. One reference was measured in supercritical CO₂, and one is our slope through two measured rates. No barrier of a metal precursor, or on a nitride, was checked. As a rough test of energies, one molecule's ligand exchanges in r²SCAN+rVV10 released this share of a whole cycle's measured heat, which includes the film's condensation: 72% for Al₂O₃. These checks, and any counts of repeated searches, are from calculations in our DFT code, another code. On our DFT code's structures for 81 cases, VASP's barriers and energies differed from that code's by a mean 0.016 eV in r²SCAN+rVV10 (1.4% of their mean size), by 0.009 eV or less in HSE06-D3(BJ) and RPBE (under 1%), and by 0.031 eV in rev-vdW-DF2 (3%). In the 38 quickest of 64 cases that were repeated whole, r²SCAN+rVV10's values differed by a median 0.013 eV (1%). But three of those searches ended with another path or site, and had values up to fourfold, or 1.5 eV, apart.", "In 97 random steps of this kind, searched with one potential, a second search with twice the tries found a path more than 0.1 eV lower, or one with no barrier, in 16, where barriers averaged 0.9 eV. Three slower ones hadn't ended, and neither search can find a mechanism that wasn't among its routes.", "In our DFT code, a finer k-mesh moved barriers and reaction energies by under 0.01 eV on average (under 1%), and by 0.17 eV at most.", "Energies are electronic ones, extrapolated to no smearing, with no zero-point, thermal or entropy terms and no spin–orbit coupling. They hold for this slab and coverage, and the slab's size wasn't varied for this case."], "doubts": ["Some of these results are doubtful; see the notes after them."], "reacting_bonds": {"site_and_mechanism": "at an NH₂ bonded to one Si, with that group's own hydrogen", "bonds_to_form": ["H137–H161", "Si160–N134"], "bonds_to_break": ["N134–H137", "Si160–H161"]}, "outcome": "One saddle was found on the path.", "values": [{"quantity": "barrier", "definition": "The energy of the saddle less that of the adsorbed complex. The path itself starts 0.67 eV above the latter, and no barrier between those two was calculated.", "eV": {"r²SCAN+rVV10": 1.45, "CCSD(T) on a cluster": 1.61, "HSE06-D3(BJ)": 1.42, "rev-vdW-DF2": 1.42, "RPBE": 1.65, "ωB97M-V on a cluster": 1.59}, "agreement": "The slab's 3 methods with dispersion span 0.03 eV, or 2% of r²SCAN+rVV10's value.", "zero_point_term_to_add_eV": {"r²SCAN+rVV10": -0.12}}, {"quantity": "saddle's energy from the gas", "definition": "The energy of the saddle less that of the reactants apart. It's negative where the saddle lies below the gas's level.", "eV": {"r²SCAN+rVV10": 0.89, "CCSD(T) on a cluster": 1.01, "HSE06-D3(BJ)": 0.8, "rev-vdW-DF2": 0.94, "RPBE": 2.03, "ωB97M-V on a cluster": 0.98}, "agreement": "The slab's 3 methods with dispersion agree on the sign, and span 0.14 eV, or 16% of r²SCAN+rVV10's value. RPBE, without dispersion, has the same sign as r²SCAN+rVV10."}, {"quantity": "reverse barrier", "definition": "The energy of the saddle less that of the path's end.", "eV": {"r²SCAN+rVV10": 1.92, "CCSD(T) on a cluster": 2.17, "HSE06-D3(BJ)": 1.89, "rev-vdW-DF2": 1.92, "RPBE": 2.08, "ωB97M-V on a cluster": 2.1}, "agreement": "The slab's 3 methods with dispersion span 0.03 eV, or 2% of r²SCAN+rVV10's value.", "zero_point_term_to_add_eV": {"r²SCAN+rVV10": 0.06}}, {"quantity": "largest rise", "definition": "Each method's own largest rise from one state to a later one, between the reactants and the products, among the states that it calculated. In r²SCAN+rVV10 it's from the adsorbed complex to the saddle.", "eV": {"r²SCAN+rVV10": 1.45, "CCSD(T) on a cluster": 1.61, "HSE06-D3(BJ)": 1.42, "rev-vdW-DF2": 1.42, "RPBE": 2.03, "ωB97M-V on a cluster": 1.59}, "agreement": "The slab's 3 methods with dispersion span 0.03 eV, or 2% of r²SCAN+rVV10's value.", "zero_point_term_to_add_eV": {"r²SCAN+rVV10": -0.12}}, {"quantity": "adsorption energy", "definition": "The energy of the adsorbed complex less that of the reactants apart. It's negative where the gas binds, before it reacts. Only places near the reacting sites were searched.", "eV": {"r²SCAN+rVV10": -0.56, "CCSD(T) on a cluster": -0.6, "HSE06-D3(BJ)": -0.61, "rev-vdW-DF2": -0.49, "RPBE": 0.38, "ωB97M-V on a cluster": -0.62}, "agreement": "The slab's 3 methods with dispersion agree on the sign, and span 0.12 eV, or 21% of r²SCAN+rVV10's value. RPBE, without dispersion, has the opposite sign to r²SCAN+rVV10."}, {"quantity": "reaction energy", "definition": "The energy of the products apart less that of the reactants apart. It's negative where the step releases energy. The surface after was relaxed from this path's end, and may not be in its lowest form.", "eV": {"r²SCAN+rVV10": -0.95, "CCSD(T) on a cluster": -1.07, "HSE06-D3(BJ)": -1.0, "rev-vdW-DF2": -0.9, "RPBE": -0.03, "ωB97M-V on a cluster": -1.04}, "agreement": "The slab's 3 methods with dispersion agree on the sign, and span 0.10 eV, or 11% of r²SCAN+rVV10's value."}, {"quantity": "reaction energy to the lowest product found", "definition": "The same equation's energy, to the lowest product of a separate search over sites and conformers, which a learned potential proposed and DFT relaxed. No path to that product was calculated. This case's series take this value. Its route or site, before it relaxed: at an NH₂ bonded to one Si, with that group's own hydrogen. In it N134 is bonded to H140, Si160 and Si86; Si160 is bonded to H163, H161, N134 and N167. It's the lower of the two in r²SCAN+rVV10, but in RPBE the product of the plain reaction energy lies lower.", "eV": {"r²SCAN+rVV10": -1.02, "HSE06-D3(BJ)": -1.05, "rev-vdW-DF2": -0.94, "RPBE": 0.11}, "agreement": "The slab's 3 methods with dispersion agree on the sign, and span 0.11 eV, or 11% of r²SCAN+rVV10's value. RPBE, without dispersion, has the opposite sign to r²SCAN+rVV10."}, {"quantity": "reaction energy before anything leaves", "definition": "The energy of the path's end less that of the reactants apart.", "eV": {"r²SCAN+rVV10": -1.02, "CCSD(T) on a cluster": -1.15, "HSE06-D3(BJ)": -1.09, "rev-vdW-DF2": -0.99, "RPBE": -0.05, "ωB97M-V on a cluster": -1.12}, "agreement": "The slab's 3 methods with dispersion agree on the sign, and span 0.10 eV, or 10% of r²SCAN+rVV10's value. RPBE, without dispersion, has the same sign as r²SCAN+rVV10."}, {"quantity": "desorption energy of what leaves", "definition": "The energy of the products apart less that of the path's end. It includes the surface's relaxation afterwards, and no barrier to it was searched for.", "eV": {"r²SCAN+rVV10": 0.07, "CCSD(T) on a cluster": 0.08, "HSE06-D3(BJ)": 0.09, "rev-vdW-DF2": 0.08, "RPBE": 0.02, "ωB97M-V on a cluster": 0.08}, "agreement": "The slab's 3 methods with dispersion agree on the sign, and span 0.02 eV.", "zero_point_term_to_add_eV": {"r²SCAN+rVV10": -0.04}}], "rate_constants": {"about": "log₁₀ of rates in s⁻¹ over one saddle at one site, by harmonic transition-state theory. Each takes its method's energies, and r²SCAN+rVV10's quantum vibrations of the atoms that the zero-point terms cover, with those under 50 cm⁻¹ raised to that. The spread is that of the methods with dispersion. It isn't the whole error, since tunnelling, other paths, anharmonic motion and the other atoms' entropy are left out. None is given where a barrier is too low for the theory, or from a molecule that the method binds by under 3kT. They haven't been checked against measurements, and aren't rates of growth or etching.", "tables": [{"of": "From the adsorbed complex over the saddle. The molecule can desorb instead, so this doesn't rank gases by how readily they react.", "rates": [{"celsius": 100, "log10_per_second": {"r²SCAN+rVV10": -5.7, "CCSD(T) on a cluster": -7.9, "HSE06-D3(BJ)": -5.3, "rev-vdW-DF2": -5.4, "RPBE": null, "ωB97M-V on a cluster": -7.7}, "spread_in_decades": 2.6}, {"celsius": 200, "log10_per_second": {"r²SCAN+rVV10": -2.0, "CCSD(T) on a cluster": -3.7, "HSE06-D3(BJ)": -1.6, "rev-vdW-DF2": -1.7, "RPBE": null, "ωB97M-V on a cluster": -3.5}, "spread_in_decades": 2.1}, {"celsius": 300, "log10_per_second": {"r²SCAN+rVV10": 0.4, "CCSD(T) on a cluster": -1.0, "HSE06-D3(BJ)": 0.7, "rev-vdW-DF2": 0.7, "RPBE": null, "ωB97M-V on a cluster": -0.8}, "spread_in_decades": 1.7}, {"celsius": 400, "log10_per_second": {"r²SCAN+rVV10": 2.2, "CCSD(T) on a cluster": 0.9, "HSE06-D3(BJ)": 2.4, "rev-vdW-DF2": 2.4, "RPBE": null, "ωB97M-V on a cluster": 1.1}, "spread_in_decades": 1.5}]}]}, "notes": ["HSE06-D3(BJ)'s exact exchange is on VASP's coarser grid (PRECFOCK = Fast). "], "states": {"about": "All of these are r²SCAN+rVV10's, unless a key names another method. An atom's number is its place in the cell, and a bonded neighbour is any atom within about 1.3 times the sum of the covalent radii, which at a saddle can be a mere contact. Energies count from the surface before the step, with any arriving gas far away. An imaginary wavenumber is from DFT's curvature along a direction that the optimiser's model gave, so its size is roughly a lower limit. Stiff vibrations are the harmonic ones above 1300 cm⁻¹, of the atoms around the reacting bonds alone. A slab's gap and edges are those of the whole thin slab at its k-points, surface states and underside included, so they aren't the material's own. Where a molecule has no bound empty level, its LUMO is a state of its box. The dipole is the whole cell's, and is positive where its positive end is on top. Bader's charges are from VASP's smooth valence density, in basins that critic2 found, and in tests lay up to 0.23 e from those of our DFT code (about 6% of Si's, and 10% of H's). ", "in_order": [{"state": "the surface before the step", "is": "a minimum", "lengths_Å": {"N134–H137": 1.01}, "stiff_vibrations_per_cm": [1526, 3502, 3602], "bonded_neighbours_Å": {"N134": "H140 1.01, H137 1.01, Si86 1.73", "H137": "N134 1.01"}, "bader_charges_e": {"N134": -1.65, "H137": 0.41}, "gap_eV": {"r²SCAN+rVV10": 3.7, "HSE06-D3(BJ)": 4.14}, "band_edges_from_the_vacuum_eV": {"r²SCAN+rVV10": {"highest_filled": -4.24, "lowest_empty": -0.54}, "HSE06-D3(BJ)": {"highest_filled": -4.87, "lowest_empty": -0.73}}, "dipole_e_Å": 0.75}, {"state": "the arriving gas", "is": "a molecule of SiC₆H₁₇N", "lengths_Å": {"Si160–H161": 1.49}, "stiff_vibrations_per_cm": [2143, 2209, 2221], "bonded_neighbours_Å": {"Si160": "H162 1.48, H163 1.48, H161 1.49, N167 1.72", "H161": "Si160 1.49"}, "bader_charges_e": {"Si160": 2.74, "H161": -0.67}, "homo_lumo_gap_eV": {"r²SCAN+rVV10": 4.94, "HSE06-D3(BJ)": 5.33}}, {"state": "the adsorbed complex", "is": "a minimum off the path, the lowest that was found with the gas whole, which may lie at another site", "energy_eV": -0.56, "lengths_Å": {"Si160–H161": 1.5, "Si160–H137": 2.86, "Si160–N134": 3.27}, "stiff_vibrations_per_cm": [1518, 2124, 2195, 2255, 3496, 3594], "bonded_neighbours_Å": {"N134": "H137 1.01, H140 1.01, Si86 1.72", "H137": "N134 1.01", "Si160": "H163 1.48, H162 1.49, H161 1.50, N167 1.73", "H161": "Si160 1.50"}, "bader_charges_e": {"N134": -1.68, "H137": 0.43, "Si160": 2.71, "H161": -0.67, "sum over the atoms from the gas": -0.01}, "gap_eV": {"r²SCAN+rVV10": 3.64, "HSE06-D3(BJ)": 4.05}, "dipole_e_Å": 0.81}, {"state": "the path's start", "is": "a minimum", "energy_eV": 0.11, "lengths_Å": {"H137–H161": 2.44, "Si160–N134": 2.0, "N134–H137": 1.02, "Si160–H161": 1.54}}, {"state": "the saddle", "is": "a saddle", "energy_eV": 0.89, "lengths_Å": {"H137–H161": 1.17, "Si160–N134": 1.82, "N134–H137": 1.21, "Si160–H161": 1.88}, "angles_deg": {"N134–H137–H161": 141, "Si160–H161–H137": 72, "H137–N134–Si160": 74, "H161–Si160–N134": 74}, "imaginary_wavenumber_per_cm": 1190, "stiff_vibrations_per_cm": [1475, 1493, 1848, 2037, 2121, 3172], "bonded_neighbours_Å": {"N134": "H140 1.03, H137 1.21, Si86 1.77, Si160 1.82", "H137": "N134 1.21, Si160 1.88", "Si160": "H163 1.50, H162 1.51, H137 1.88, H161 1.88, N167 1.73, N134 1.82", "H161": "Si160 1.88"}, "bader_charges_e": {"N134": -1.9, "H137": 0.38, "Si160": 2.85, "H161": -0.54}, "gap_eV": {"r²SCAN+rVV10": 4.03, "HSE06-D3(BJ)": 4.5}, "dipole_e_Å": 0.32}, {"state": "the path's end", "is": "a minimum", "energy_eV": -1.02, "lengths_Å": {"H137–H161": 0.75, "Si160–N134": 1.71, "N134–H137": 4.76, "Si160–H161": 4.74}, "stiff_vibrations_per_cm": [2107, 2172, 3402, 4339], "bonded_neighbours_Å": {"N134": "H140 1.02, Si160 1.71, Si86 1.72", "H137": "H161 0.75", "Si160": "H162 1.49, H163 1.50, N134 1.71, N167 1.72", "H161": "H137 0.75"}, "bader_charges_e": {"N134": -2.05, "H137": 0.03, "Si160": 2.88, "H161": -0.03}, "gap_eV": {"r²SCAN+rVV10": 3.83, "HSE06-D3(BJ)": 4.23}, "dipole_e_Å": 0.67}, {"state": "the surface after the step", "is": "a minimum", "lengths_Å": {"Si160–N134": 1.7}, "stiff_vibrations_per_cm": [2104, 2167, 3385], "bonded_neighbours_Å": {"N134": "H140 1.02, Si160 1.70, Si86 1.72", "Si160": "H162 1.49, H163 1.50, N134 1.70, N167 1.72"}, "bader_charges_e": {"N134": -2.05, "Si160": 2.88}, "gap_eV": {"r²SCAN+rVV10": 3.78, "HSE06-D3(BJ)": 4.2}, "band_edges_from_the_vacuum_eV": {"r²SCAN+rVV10": {"highest_filled": -4.35, "lowest_empty": -0.57}, "HSE06-D3(BJ)": {"highest_filled": -4.97, "lowest_empty": -0.77}}, "dipole_e_Å": 0.66}, {"state": "the leaving gas", "is": "a molecule of H₂", "lengths_Å": {"H137–H161": 0.74}, "stiff_vibrations_per_cm": [4388], "bonded_neighbours_Å": {"H137": "H161 0.74", "H161": "H137 0.74"}, "bader_charges_e": {"H137": 0.0, "H161": 0.0}, "homo_lumo_gap_eV": {"r²SCAN+rVV10": 10.86, "HSE06-D3(BJ)": 11.46}}]}, "structures": {"about": "Positions in Å of the reacting groups and the atoms that hold them, with the vacuum along +z. The slab is periodic in its plane, so two bonded atoms may be printed a cell apart. The minima and saddles are r²SCAN+rVV10's.", "the path's start": "Si86 1.54 9.84 12.96; N134 2.00 8.91 14.42; H137 1.41 8.08 14.46; H140 2.95 8.56 14.33; Si160 1.97 9.82 16.20; H161 0.45 9.61 16.10; H162 3.48 9.99 15.91; H163 1.82 11.33 16.42; C164 0.81 8.36 19.58; C165 1.07 7.98 18.12; C166 1.22 6.46 17.96; N167 2.20 8.71 17.53; C168 3.51 8.42 18.13; C169 4.43 7.63 17.19; C170 4.20 9.68 18.66; H171 1.66 8.09 20.23; H172 0.65 9.44 19.66; H173 -0.07 7.84 19.96; H174 0.19 8.28 17.55; H175 2.06 6.07 18.55; H176 1.39 6.21 16.91; H177 0.31 5.94 18.30; H178 3.32 7.78 19.00; H179 4.70 8.23 16.32; H180 3.93 6.72 16.84; H181 5.35 7.34 17.71; H182 3.54 10.21 19.35; H183 5.12 9.42 19.19; H184 4.45 10.36 17.84", "the saddle": "Si86 1.52 9.83 12.98; N134 1.83 8.90 14.45; H137 0.88 8.99 15.19; H140 1.93 7.90 14.22; Si160 2.48 9.42 16.07; H161 0.61 9.30 16.28; H162 3.94 9.57 15.71; H163 2.19 10.86 16.35; C164 0.95 7.68 19.00; C165 1.53 7.28 17.64; C166 1.92 5.80 17.61; N167 2.64 8.15 17.23; C168 3.88 8.01 18.01; C169 4.98 7.29 17.24; C170 4.37 9.34 18.59; H171 1.69 7.62 19.79; H172 0.59 8.72 18.94; H173 0.11 7.04 19.27; H174 0.74 7.42 16.90; H175 2.67 5.55 18.37; H176 2.32 5.54 16.63; H177 1.04 5.18 17.81; H178 3.63 7.38 18.87; H179 5.24 7.84 16.33; H180 4.66 6.29 16.93; H181 5.89 7.19 17.85; H182 3.57 9.83 19.15; H183 5.22 9.17 19.26; H184 4.71 10.01 17.79", "the path's end": "Si86 1.53 9.81 13.02; N134 1.99 8.95 14.44; H137 -1.88 11.12 16.17; H140 1.91 7.94 14.34; Si160 2.53 9.55 15.95; H161 -1.81 11.21 16.91; H162 3.96 9.96 15.95; H163 1.77 10.80 16.27; C164 0.25 8.20 18.43; C165 1.13 7.62 17.32; C166 1.34 6.12 17.51; N167 2.40 8.34 17.16; C168 3.37 8.23 18.25; C169 4.67 7.57 17.77; C170 3.64 9.56 18.95; H171 0.74 8.10 19.41; H172 0.06 9.26 18.25; H173 -0.71 7.68 18.49; H174 0.58 7.75 16.37; H175 1.82 5.90 18.47; H176 1.98 5.73 16.72; H177 0.39 5.59 17.50; H178 2.93 7.57 19.00; H179 5.14 8.19 17.00; H180 4.46 6.59 17.33; H181 5.38 7.45 18.59; H182 2.71 10.02 19.29; H183 4.30 9.42 19.81; H184 4.14 10.26 18.27"}, "notes_on_the_results": {"doubts": ["The path's start lies 0.67 eV above the adsorbed complex. No path up to it was converged, so a higher saddle may lie there. Or a much easier way may start from that complex."]}, "run_times": ["search for the step's paths with the learned potential PET-MAD and D3(BJ) (184 atoms): 11,575 s on 16 vCPUs (AMD EPYC).", "first guesses at the step's saddles with the learned potential PET-MAD and D3(BJ) (184 atoms): 1,075 s on 16 vCPUs (AMD EPYC).", "searches for saddles and their ends with a learned potential, and not DFT, 3 runs (184 atoms): 55 to 464 s each on one shared H100.", "relaxations with a learned potential, and not DFT, 2 runs (182 to 184 atoms): 44 to 63 s each on one shared H100.", "checks of the proposed structures with the learned potential PET-MAD and D3(BJ), 2 runs (184 atoms): 82 to 714 s each on 8 vCPUs (AMD EPYC).", "search for the lowest product with the learned potential PET-MAD and D3(BJ) (184 atoms): 1,248 s on 16 vCPUs (AMD EPYC).", "single points of a molecule or a capped cluster in HSE06-D3(BJ), ωB97M-V, r²SCAN+rVV10, in a triple-zeta basis, in PySCF, 7 runs (2 to 32 atoms): 4 to 371 s each on 8 vCPUs (AMD EPYC, Intel Xeon).", "CCSD(T) of a molecule or a capped cluster in a triple-zeta basis, with MP2 in a quadruple-zeta one, in PySCF, 2 runs (2 to 7 atoms): 5 to 16 s each on 8 vCPUs (AMD EPYC, Intel Xeon).", "CCSD(T) of a molecule or a capped cluster in a triple-zeta basis, with MP2 in a quadruple-zeta one, in PySCF, 5 runs (25 to 32 atoms): 597 to 3,256 s each on 16 vCPUs (AMD EPYC)."]}